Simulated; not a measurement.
{"material": "amorphous Sn₅₇In₂₂Zn₁₁Ga₁₀ oxide", "nominal_atomic_percent": {"Ga": 3.66, "In": 8.06, "O": 63.37, "Sn": 20.88, "Zn": 4.03}, "how_its_cells_were_made": "The learned potential PET-MAD-S 1.6 cooled 6 melts of about 101 atoms (starting temperature 3500 to 3600 K) at 76 to 80 K/ps, with its pressure corrected to DFT's, to 45% of their starting temperature, and then to 300 K in a few ps. VASP, in r²SCAN+rVV10 without spin, then relaxed each glass's atoms and volume at 0 K. Springs kept the hot anions from pairing. So fast a quench leaves more disorder than a real glass has, and the composition may really crystallise or unmix.", "cell": "Number 4 of 6. One cell's values scatter about the glass's.", "atoms_in_the_cell": {"Ga": 4, "In": 8, "O": 64, "Sn": 21, "Zn": 4}, "structure": {"method": "A learned potential's quench, last relaxed in r²SCAN+rVV10 by our DFT code.", "cubic_cell_side_angstrom": 10.78, "positions_angstrom": {"Ga": [[5.14, 0.8, 4.37], [7.85, 8.16, 1.63], [7.31, 3.23, 3.17], [9.97, 1.21, 6.26]], "In": [[8.7, 6.49, 6.95], [6.91, 8.31, 9.57], [2.74, 4.97, 10.09], [5.55, 2.8, 10.0], [7.14, 3.16, 6.43], [2.99, 7.5, 1.84], [1.28, 4.42, 2.37], [7.05, 6.3, 4.03]], "O": [[3.13, 9.59, 8.5], [5.94, 2.09, 2.6], [0.17, 5.6, 6.86], [9.7, 8.43, 0.91], [6.66, 10.62, 3.66], [6.56, 6.82, 2.13], [2.37, 8.46, 5.06], [4.43, 8.21, 2.98], [2.25, 2.9, 0.94], [7.77, 4.2, 1.64], [7.91, 6.92, 0.1], [6.45, 7.95, 5.04], [2.19, 1.01, 9.53], [9.53, 7.29, 8.78], [0.71, 10.62, 2.86], [10.42, 3.08, 1.12], [10.28, 5.79, 1.76], [5.7, 10.1, 9.14], [0.03, 2.84, 6.4], [3.79, 0.91, 7.32], [0.05, 0.6, 0.65], [7.08, 4.27, 9.91], [9.76, 4.82, 9.87], [6.88, 6.94, 8.0], [7.4, 1.56, 10.54], [6.89, 9.5, 0.84], [5.45, 2.39, 5.33], [5.62, 4.87, 6.52], [1.17, 6.66, 10.28], [6.77, 10.4, 6.68], [5.98, 4.58, 3.77], [1.39, 3.69, 9.1], [4.59, 7.96, 6.98], [3.06, 6.39, 8.45], [2.92, 3.39, 6.02], [10.72, 0.15, 7.64], [3.22, 3.82, 3.34], [8.41, 1.59, 7.13], [8.37, 3.13, 4.64], [8.59, 8.32, 3.35], [8.42, 9.84, 9.15], [8.95, 5.92, 4.71], [0.8, 5.58, 4.16], [0.56, 9.3, 9.69], [4.31, 4.15, 8.86], [2.7, 5.58, 1.3], [2.66, 9.04, 0.37], [8.59, 4.45, 7.27], [9.85, 2.35, 9.33], [1.06, 8.12, 2.49], [3.46, 6.17, 5.23], [1.05, 8.23, 7.35], [0.55, 2.76, 3.66], [4.91, 4.02, 0.82], [9.63, 10.73, 4.9], [4.47, 10.1, 5.3], [6.06, 2.11, 8.12], [5.26, 6.71, 10.13], [3.55, 1.17, 3.41], [4.75, 1.12, 0.53], [10.73, 7.98, 5.01], [1.52, 0.49, 5.65], [8.8, 8.59, 6.55], [8.43, 1.51, 2.29]], "Sn": [[10.43, 3.99, 8.06], [10.36, 1.49, 2.48], [0.85, 2.18, 10.39], [3.99, 2.54, 1.97], [2.05, 8.01, 9.12], [8.68, 3.33, 10.77], [7.8, 9.54, 5.04], [6.39, 5.5, 0.62], [1.95, 0.28, 7.67], [4.88, 9.95, 7.27], [5.06, 6.12, 8.06], [0.84, 9.7, 4.59], [9.96, 6.63, 10.65], [1.49, 6.73, 5.84], [4.37, 8.09, 4.91], [10.01, 9.09, 8.13], [0.65, 9.48, 0.96], [7.37, 0.6, 8.5], [4.35, 4.29, 4.96], [10.24, 6.97, 3.36], [6.78, 0.55, 1.56]], "Zn": [[10.1, 4.14, 4.99], [2.22, 2.14, 4.68], [3.72, 10.58, 10.3], [4.11, 2.79, 7.41]]}}, "density": {"method": "The volume that VASP's r²SCAN+rVV10 gave after the learned potential's quench.", "known_error": "It was 4% from the measured density (root mean square) in 45 oxide glasses and dense films.", "g_per_cm3": 6.6}, "thermal_conductivity": {"method": "Calculated by the harmonic theory of Allen and Feldman, in r²SCAN+rVV10 without spin, by our plane-wave PAW DFT code. That relaxed the cell's atoms again at its volume, to 0.003 eV/Å, and found its force constants by perturbation theory, at 500 eV and Γ. They were interpolated to 4×4×4 wavevectors, with the long-ranged forces of the Born charges. A mode's diffusivity sums its couplings to the others by the heat flux, and we gave that sum's delta function a Gaussian's standard deviation of 1.1 meV, which is four spacings of the lower half of the modes. The modes have Bose–Einstein statistics, and the structure is frozen at every temperature. Anharmonicity, the long free paths of sound waves, any electrons' heat and a film's interfaces are left out.", "known_error": "It usually reads low, and it failed its check on films. For about 55 bulk oxide glasses at room temperature, it gave a median 0.8 of the measured value, and 0.65 to 1.1 for eight in ten. About a quarter of those were measured as diffusivities, which we multiplied by our own heat capacities. For 19 oxide and nitride films the median was 0.8 too, but that range was 0.5 to 1.6, and it predicted the changes between one laboratory's films no better than assuming none. In–Zn and In–Ga–Zn oxides read 0.45 to 0.75, and no oxide of Hf or Zr could be checked. Other temperatures are nearly unchecked, and the cold values can be much lower still, as Si₃N₄'s was at 100 K.", "at_300_k_w_per_m_k": 0.814, "along_x_y_and_z_at_300_k_w_per_m_k": [0.802, 0.821, 0.82], "by_temperature_w_per_m_k": {"100 K": 0.436, "150 K": 0.584, "200 K": 0.689, "250 K": 0.763, "300 K": 0.814, "400 K": 0.878, "500 K": 0.912, "600 K": 0.933}}, "dielectric_response": {"method": "Perturbation theory in r²SCAN+rVV10 by our DFT code, on a shifted 2×2×2 mesh, with the ions' part from the harmonic modes at Γ. One soft mode can dominate that part in a cell.", "known_error": "These weren't themselves checked against measurements. In 356 oxide cells both constants were a median 2% above those of a method in VASP, whose static constant erred by about 25% against measured oxides. That one was 1.6 to 1.8 times too high for five of nine films with much La or Zr, and only 0.4 to 0.6 of the four highest measured constants, those of Nb₂O₅, SrTa₂O₆, LaLuO₃ and a bismuth borate.", "electronic_dielectric_constant": 4.36, "static_dielectric_constant": 16.0, "mean_born_charges_e": {"Ga": 3.05, "In": 3.31, "O": -2.09, "Sn": 4.09, "Zn": 2.35}}, "run_times": ["r²SCAN+rVV10 relaxation, perturbation theory with a field and Allen–Feldman sums in our DFT code (101 atoms): 705 s on 16 vCPUs (AMD EPYC)."]}